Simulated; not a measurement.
{"material": "amorphous SiO₂/largely crystalline HfO₂ with an oxide layer of 75% Te and 25% La", "family": "dipole layers between amorphous silica and largely crystalline hafnia", "design": {"dopant": "Te", "codopant": "La", "share": 25}, "added_cations_1e14_per_cm2": {"La": 1.81, "Te": 5.44}, "method": "Learned potentials made this structure. NEP89 quenched the two films, and PET-MAD relaxed them, and then, with every mass set to 25 u, melted the middle of the stack at 5000 K, held it at 3200 K for 4.5 ps, cooled it to 1400 K in 9 ps and then to 100 K, and relaxed it. r²SCAN at 500 eV (PAW, Γ point, dipole correction) then relaxed it for up to 12 steps, towards 0.12 eV/Å. Atoms tagged 0 stayed where the potentials put them, and those tagged 2 moved as one body. The undoped stacks' and crystalline oxides' values were calculated beforehand in the DFT code, with the same PAW files. A threshold shift is the vacuum step of a blank, which is the same stack with a layer of HfO₂, less this stack's.", "check_against_measurements": "This method missed its check: for six elements, differences between mean shifts were 0.32 V off, where 0.25 was allowed and predicting no change gives 0.44. That supports a large change's direction, and not its size. The other quantities are unchecked. No measured shift was compared for Te.", "limits": "There is no silicon channel, gate metal or fixed charge, and the layer was put at the interface by hand. The potentials have no explicit long-range electrostatics. PET-MAD's energies favour large dipoles more than r²SCAN's do, so it probably exaggerates differences between layers. The slab's free faces can set its gap. The melt's height is fixed by an assumed volume for each oxide, which the added thickness mostly repeats.", "note": "This is one small glass. Its step scatters from glass to glass by 0.6 to 1.2 V, depending on the layer, so only the mean of many is a prediction. A state's shares are as the DFT code divides it among the atoms, and another division would give other shares.", "zero_of_the_shifts": "The blank only adds HfO₂ to HfO₂, which should shift nothing, yet its vacuum step lies 0.26 ± 0.05 V from that of the stack with no layer, for an unknown cause. So the zero of these shifts is unsure by about that much, and those from the blank were mostly more negative than the measured ones.", "threshold_shift_of_all_cells_V": {"mean": -0.716, "standard_error": 0.081, "cells": 128, "mean_from_the_stack_with_no_layer": -0.451}, "r2SCAN": {"vacuum_step_hafnia_less_silica_eV": -1.051, "slab_gap_eV": 3.721, "highest_filled_state_shares": {"O": 0.84, "Si": 0.0, "Hf": 0.02, "Te": 0.14, "La": 0.0}, "lowest_empty_state_shares": {"O": 0.43, "Si": 0.01, "Hf": 0.05, "Te": 0.49, "La": 0.02}, "threshold_shift_V": -0.625, "largest_force_left_eV_per_angstrom": 0.065, "dopants": {"La": {"effective_coordination_number": 5.66, "oxygen_bond_angstrom": 2.433, "share_of_its_oxygens_on_Si": 0.4, "share_of_its_oxygens_on_Hf": 0.4}, "Te": {"effective_coordination_number": 3.17, "oxygen_bond_angstrom": 1.925, "share_of_its_oxygens_on_Si": 0.21, "share_of_its_oxygens_on_Hf": 0.58}}, "Si_O_Si_bridges": 45, "oxygens_on_one_Si": 6, "O_O_bonds": 0}, "structure_from_the_learned_potentials": {"cell_angstrom": [10.5, 10.5, 30.0], "elements": "O O O O Si O O Si Si Si O O Si O O O O Si Si O O O O O Si Si O Si O O O O O Si Si Si O Si Si Si Si O O O O O O Si O O O O O O O O O O Si Si Si O O Si O O Si O O O Si O O O Hf O O Hf O O O Hf O O Hf O Hf Hf O O O O Hf Hf Hf O O O Hf Hf O O O O O O O Hf Hf Hf Hf O O Hf Hf O O O O Hf O O Hf Hf O Hf O Hf O O O Hf O O O O O O Hf O O O O O Te O O O La Te O O O O La Te Te O O Te O O O Te O O O", "tags": "01001011111001110110111010011010100000000111001001101010000100000110111021211212122221222112111221122222221111111222111112112112121212122222121111111111111111111111111", "positions_angstrom": [[6.782, 2.084, 7.556], [9.727, 7.978, 10.766], [2.41, 1.189, 8.353], [6.141, 0.869, 5.316], [1.466, 5.762, 12.091], [6.708, 7.78, 6.584], [5.504, 7.219, 12.442], [10.358, 2.004, 10.984], [10.177, 4.949, 9.802], [6.952, 7.916, 12.236], [4.897, 2.973, 14.649], [4.824, 8.987, 5.437], [7.979, 6.825, 7.002], [5.392, 2.409, 12.084], [4.668, 5.947, 10.199], [0.919, 5.639, 10.579], [10.348, 5.186, 8.238], [2.387, 0.531, 9.823], [8.514, 7.27, 9.912], [9.706, 1.882, 7.958], [1.273, 1.277, 10.739], [8.289, 7.042, 12.815], [8.763, 5.674, 10.188], [5.014, 4.557, 7.753], [4.83, 2.085, 10.598], [10.426, 5.354, 6.622], [1.465, 5.712, 6.17], [0.377, 3.341, 13.594], [2.094, 9.46, 9.445], [2.702, 5.34, 8.448], [10.163, 3.407, 10.226], [10.083, 3.88, 6.066], [10.147, 2.293, 12.565], [9.359, 0.531, 8.793], [7.016, 2.098, 5.943], [4.957, 0.007, 6.044], [5.346, 5.989, 5.494], [6.513, 0.741, 8.413], [1.21, 9.049, 8.076], [5.143, 7.518, 6.104], [9.977, 2.309, 6.412], [7.166, 7.852, 10.607], [9.98, 9.158, 13.083], [1.426, 4.29, 12.769], [9.336, 6.486, 6.127], [7.905, 10.429, 8.431], [3.728, 0.879, 10.637], [2.366, 6.455, 7.321], [0.948, 1.643, 6.077], [2.389, 1.065, 16.588], [6.062, 1.344, 9.833], [7.331, 5.355, 7.192], [0.428, 6.737, 12.886], [8.602, 1.874, 5.603], [4.179, 3.425, 9.875], [1.222, 7.476, 7.866], [6.362, 3.542, 5.543], [3.753, 7.246, 6.967], [2.174, 0.802, 6.757], [4.476, 6.105, 11.828], [5.979, 4.816, 6.473], [10.334, 9.829, 8.352], [5.356, 10.391, 7.642], [4.13, 4.898, 9.069], [1.809, 9.721, 6.729], [2.914, 6.472, 12.094], [5.573, 3.531, 13.265], [3.577, 0.885, 5.936], [9.305, 0.943, 10.359], [4.705, 4.772, 12.669], [9.761, 7.716, 12.376], [8.545, 7.534, 8.322], [7.522, 5.568, 22.857], [9.272, 2.242, 20.85], [2.27, 6.687, 23.154], [2.318, 7.125, 20.982], [5.875, 4.793, 17.035], [9.272, 1.435, 23.155], [0.071, 10.418, 15.423], [7.52, 8.094, 22.665], [7.194, 7.07, 18.731], [4.02, 4.103, 24.254], [4.012, 2.847, 22.671], [5.771, 8.06, 24.617], [2.27, 1.438, 23.155], [9.166, 6.892, 20.878], [5.772, 6.686, 23.149], [4.02, 9.352, 24.252], [2.273, 5.253, 24.684], [1.078, 2.13, 18.682], [9.336, 8.186, 17.988], [0.518, 8.093, 22.668], [7.528, 8.352, 20.543], [2.274, 0.427, 18.626], [3.927, 2.985, 20.47], [5.774, 5.251, 24.678], [0.519, 2.844, 22.673], [1.012, 10.058, 19.844], [5.559, 0.216, 19.365], [5.772, 1.436, 23.154], [9.272, 2.808, 24.626], [2.268, 8.06, 24.623], [5.771, 10.5, 24.68], [2.272, 0.002, 24.682], [4.02, 0.321, 22.862], [7.52, 2.844, 22.67], [3.854, 9.324, 15.037], [9.183, 5.992, 18.929], [7.38, 2.948, 20.534], [0.689, 2.942, 20.475], [4.166, 8.109, 20.613], [7.372, 9.73, 18.98], [5.79, 9.396, 20.892], [0.521, 9.349, 24.253], [7.522, 9.348, 24.251], [9.272, 10.498, 24.682], [3.92, 4.369, 18.878], [9.092, 9.485, 20.979], [5.829, 6.84, 20.974], [7.445, 8.646, 17.195], [7.789, 4.6, 19.424], [7.522, 0.319, 22.864], [2.308, 5.754, 19.337], [5.739, 5.49, 19.139], [9.27, 8.057, 24.62], [0.235, 8.52, 20.651], [4.11, 6.849, 19.035], [7.523, 4.102, 24.25], [3.708, 9.725, 19.561], [9.27, 5.251, 24.68], [9.09, 2.63, 16.953], [0.522, 4.1, 24.257], [2.302, 1.709, 21.023], [5.77, 2.811, 24.622], [6.155, 7.562, 15.957], [0.522, 0.317, 22.862], [0.523, 5.566, 22.864], [2.27, 2.811, 24.627], [9.273, 6.685, 23.151], [4.012, 8.096, 22.668], [7.85, 0.125, 16.569], [4.02, 5.57, 22.863], [5.748, 1.612, 20.98], [8.554, 8.412, 15.347], [4.357, 8.221, 16.408], [2.294, 4.267, 20.767], [5.669, 4.133, 20.659], [7.113, 1.799, 18.802], [0.707, 3.809, 16.805], [4.654, 3.305, 16.579], [0.244, 4.634, 19.3], [9.409, 5.618, 16.985], [5.393, 9.483, 17.499], [1.919, 9.104, 17.477], [7.969, 5.446, 15.101], [8.758, 1.108, 17.942], [8.686, 9.956, 14.282], [3.023, 4.05, 16.254], [4.053, 1.622, 18.915], [0.664, 7.718, 17.106], [0.656, 7.191, 19.079], [9.971, 4.244, 14.552], [7.039, 4.045, 13.648], [1.805, 0.501, 14.918], [7.156, 9.325, 12.992], [1.815, 6.065, 17.312], [1.222, 2.389, 14.636]]}, "structure_after_r2SCAN": {"cell_angstrom": [10.5, 10.5, 30.0], "elements": "O O O O Si O O Si Si Si O O Si O O O O Si Si O O O O O Si Si O Si O O O O O Si Si Si O Si Si Si Si O O O O O O Si O O O O O O O O O O Si Si Si O O Si O O Si O O O Si O O O Hf O O Hf O O O Hf O O Hf O Hf Hf O O O O Hf Hf Hf O O O Hf Hf O O O O O O O Hf Hf Hf Hf O O Hf Hf O O O O Hf O O Hf Hf O Hf O Hf O O O Hf O O O O O O Hf O O O O O Te O O O La Te O O O O La Te Te O O Te O O O Te O O O", "tags": "01001011111001110110111010011010100000000111001001101010000100000110111021211212122221222112111221122222221111111222111112112112121212122222121111111111111111111111111", "positions_angstrom": [[6.782, 2.084, 7.556], [9.632, 8.028, 10.757], [2.41, 1.189, 8.353], [6.141, 0.869, 5.316], [1.372, 5.846, 12.084], [6.708, 7.78, 6.584], [5.43, 7.192, 12.43], [10.336, 2.021, 10.951], [10.149, 4.965, 9.796], [6.84, 7.932, 12.151], [4.745, 3.012, 14.6], [4.824, 8.987, 5.437], [7.979, 6.825, 7.002], [5.306, 2.388, 12.072], [4.623, 5.966, 10.189], [0.856, 5.711, 10.565], [10.348, 5.186, 8.238], [2.367, 0.524, 9.821], [8.462, 7.262, 9.904], [9.706, 1.882, 7.958], [1.251, 1.279, 10.728], [8.185, 7.096, 12.768], [8.724, 5.669, 10.18], [5.014, 4.557, 7.753], [4.799, 2.075, 10.575], [10.426, 5.354, 6.622], [1.465, 5.712, 6.17], [0.218, 3.425, 13.533], [2.089, 9.453, 9.442], [2.702, 5.34, 8.448], [10.19, 3.418, 10.179], [10.083, 3.88, 6.066], [10.053, 2.339, 12.505], [9.359, 0.531, 8.793], [7.016, 2.098, 5.943], [4.957, 0.007, 6.044], [5.346, 5.989, 5.494], [6.513, 0.741, 8.413], [1.21, 9.049, 8.076], [5.143, 7.518, 6.104], [9.977, 2.309, 6.412], [7.067, 7.803, 10.533], [9.804, 9.236, 13.086], [1.302, 4.37, 12.752], [9.336, 6.486, 6.127], [7.905, 10.429, 8.431], [3.714, 0.859, 10.616], [2.366, 6.455, 7.321], [0.948, 1.643, 6.077], [2.116, 1.055, 16.464], [6.047, 1.349, 9.824], [7.331, 5.355, 7.192], [0.347, 6.844, 12.867], [8.602, 1.874, 5.603], [4.164, 3.42, 9.853], [1.222, 7.476, 7.866], [6.362, 3.542, 5.543], [3.753, 7.246, 6.967], [2.174, 0.802, 6.757], [4.37, 6.12, 11.807], [5.979, 4.816, 6.473], [10.334, 9.829, 8.352], [5.356, 10.391, 7.642], [4.13, 4.898, 9.069], [1.809, 9.721, 6.729], [2.825, 6.546, 12.067], [5.413, 3.543, 13.214], [3.577, 0.885, 5.936], [9.282, 0.952, 10.349], [4.516, 4.756, 12.609], [9.654, 7.796, 12.369], [8.545, 7.534, 8.322], [7.061, 5.633, 22.677], [8.817, 2.307, 20.66], [1.809, 6.752, 22.974], [1.871, 7.194, 20.813], [5.477, 4.89, 16.919], [8.811, 1.5, 22.975], [-0.263, 10.554, 15.367], [7.059, 8.159, 22.485], [6.756, 7.145, 18.552], [3.559, 4.168, 24.074], [3.551, 2.912, 22.49], [5.309, 8.125, 24.436], [1.809, 1.503, 22.975], [8.713, 6.959, 20.706], [5.311, 6.751, 22.968], [3.558, 9.417, 24.071], [1.812, 5.318, 24.503], [0.649, 2.2, 18.499], [8.91, 8.245, 17.861], [0.056, 8.158, 22.487], [7.076, 8.428, 20.366], [1.845, 0.485, 18.487], [3.483, 3.051, 20.304], [5.312, 5.316, 24.497], [0.057, 2.909, 22.492], [0.578, 10.115, 19.699], [5.122, 0.289, 19.184], [5.31, 1.501, 22.973], [8.81, 2.873, 24.445], [1.807, 8.125, 24.443], [5.309, 10.565, 24.5], [1.81, 0.067, 24.501], [3.559, 0.386, 22.681], [7.059, 2.909, 22.489], [3.409, 9.364, 14.87], [8.744, 6.058, 18.777], [6.924, 3.016, 20.357], [0.235, 2.998, 20.297], [3.72, 8.186, 20.438], [6.937, 9.816, 18.805], [5.346, 9.47, 20.711], [0.059, 9.414, 24.072], [7.06, 9.413, 24.07], [8.81, 10.564, 24.502], [3.474, 4.441, 18.724], [8.637, 9.549, 20.81], [5.379, 6.914, 20.802], [7.045, 8.741, 17.03], [7.349, 4.679, 19.283], [7.06, 0.384, 22.683], [1.879, 5.821, 19.203], [5.304, 5.568, 18.984], [8.809, 8.122, 24.44], [-0.225, 8.586, 20.474], [3.668, 6.925, 18.874], [7.061, 4.167, 24.07], [3.283, 9.799, 19.388], [8.808, 5.316, 24.499], [8.667, 2.746, 16.787], [0.06, 4.165, 24.076], [1.85, 1.763, 20.838], [5.308, 2.876, 24.441], [5.777, 7.685, 15.744], [0.06, 0.382, 22.682], [0.062, 5.631, 22.683], [1.808, 2.876, 24.447], [8.812, 6.75, 22.97], [3.551, 8.161, 22.487], [7.453, 0.229, 16.4], [3.559, 5.635, 22.682], [5.302, 1.678, 20.803], [8.218, 8.536, 15.234], [3.978, 8.272, 16.22], [1.841, 4.324, 20.61], [5.221, 4.198, 20.493], [6.666, 1.891, 18.605], [0.351, 3.883, 16.688], [4.302, 3.387, 16.465], [-0.209, 4.687, 19.154], [9.048, 5.692, 16.843], [4.966, 9.55, 17.305], [1.489, 9.132, 17.358], [7.705, 5.533, 14.959], [8.323, 1.229, 17.765], [8.432, 10.064, 14.177], [2.716, 4.15, 16.035], [3.61, 1.696, 18.761], [0.25, 7.761, 16.965], [0.218, 7.232, 18.922], [9.758, 4.336, 14.427], [6.878, 4.082, 13.534], [1.48, 0.544, 14.813], [7.006, 9.378, 12.823], [1.402, 6.121, 17.178], [0.991, 2.457, 14.607]]}, "run_times": ["melt and quench of 2 cells with the learned potential PET-MAD, 64 runs (167 atoms): 2,096 to 5,328 s each on 4 vCPUs (AMD EPYC, Intel Xeon).", "r²SCAN relaxation, 128 runs (167 atoms): 142 to 1,165 s each on 16 vCPUs (AMD EPYC, Intel Xeon).", "HSE06 single point, 4 runs (167 atoms): 651 to 1,505 s each on 16 vCPUs (AMD EPYC, Intel Xeon)."]}